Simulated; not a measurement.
{"formula": "Ga3AlAs4", "space_group": "P-43m", "property": "a dopant's or impurity's charge states, levels and formation energy", "of": {"defect": "Ru on Ga's site"}, "series": ["Guests on Ga's site in Ga3AlAs4 (P-43m)", "Ru on Ga's site in different crystals"], "results": {"r²SCAN": {"method": {"name": "r²SCAN supercell at one k-point, searched from several starting structures in PBEsol, corrected for its size, and set against HSE06's band edges, with the energies of the states that are stable or nearly so from a larger supercell of 96 atoms at four k-points", "program": "VASP 6.6.1 for the supercells and the alignment of the band edges, and our DFT code for the host's permittivities, gap in HSE06 and competing phases, with our own scripts for the search, the relaxations and the size correction", "known_error": "As it's run here, against 33 measured levels of 4d and 5d metals on a site (21 in Si or Ge), this method was 0.18 eV off on average, or 14% of the gap (35% at worst), and mostly too high, where guessing mid-gap is 26% off. Any that it didn't find in the gap (5) count as at its edge. That passed our mark. The tests of the method as it's run here weren't blind: the calculation, and our rules for which values count, were refined after results on those cases had been seen, though nothing was fitted to them. Formation energies were checked only for 8 interstitial 3d metals in Si, and were 0.43 eV (16%) from measured ones on average, and mostly too low.", "formation_energies": "They are VASP's, all shifted by under 0.01 eV, which is our DFT code's difference from it on single points at a charge of 0, each with its own elements. That is because VASP's PAW files here are lighter."}, "values": {"host_band_gap_in_HSE06_eV": 1.67, "stable_charges": [1, 0, -1, -2], "transition_levels": [{"charges": "+1/0", "above_valence_band_eV": 0.79, "below_conduction_band_eV": 0.88}, {"charges": "0/-1", "above_valence_band_eV": 1.2, "below_conduction_band_eV": 0.47}, {"charges": "-1/-2", "above_valence_band_eV": 1.61, "below_conduction_band_eV": 0.06}], "formation_energy_with_fermi_level_at_valence_band_top_eV": {"+2": 2.26, "+1": 1.67, "0": 2.46, "-1": 3.67, "-2": 5.27, "-3": 7.68}, "formation_energy_with_fermi_level_in_mid_gap_eV": 2.46, "growth_for_these_energies": {"favours_the_defect": "most", "chemical_potentials_from_elements_at_0_K_eV": {"Ru": -0.6, "Ga": -0.53}, "in_equilibrium_with": ["solid GaAs from the Materials Project", "solid RuAs₂ from the Materials Project", "solid AlAs from the Materials Project", "solid Ru₂Al₃ from the Materials Project"]}, "unpaired_electrons": {"+1": 0, "0": 1, "-1": null, "-2": 3}, "capture_of_a_carrier": {"check_of_the_relaxation_energy": {"method": "r²SCAN in VASP, on its own structures, corrected for each cell's size", "in_the_first_supercell_at_one_k_point_eV": 0.16, "in_96_atoms_with_four_k_points_eV": 0.12}, "charge_before": 1, "captures": "electron", "zero_phonon_line_eV": 0.88, "relaxation_energy_eV": 0.16, "mean_phonon_energy_meV": 23, "huang_rhys_factor": 7.2, "classical_barrier_to_nonradiative_capture_eV": 0.79, "emission_peak_if_radiative_eV": 0.72, "emission_width_at_300_K_eV": 0.22}}, "bader_charges": {"method": "Bader's partition of r²SCAN's density in our DFT code, on VASP's structures and spins, in units of e. They are usually much smaller than formal charges.", "by_the_cell's_charge": {"+1": {"guest": 0.15, "atom_that_it_replaces": 0.77, "nearest_neighbours": [{"element": "As", "count": 4, "mean_charge": -0.84, "in_the_perfect_crystal": -1.1}]}, "0": {"guest": 0.14, "atom_that_it_replaces": 0.77, "nearest_neighbours": [{"element": "As", "count": 4, "mean_charge": -0.91, "in_the_perfect_crystal": -1.1}]}, "−1": {"guest": 0.11, "atom_that_it_replaces": 0.77, "nearest_neighbours": [{"element": "As", "count": 4, "mean_charge": -0.98, "in_the_perfect_crystal": -1.1}]}, "−2": {"guest": 0.05, "atom_that_it_replaces": 0.77, "nearest_neighbours": [{"element": "As", "count": 4, "mean_charge": -1.04, "in_the_perfect_crystal": -1.1}]}}}, "second_code": {"method": "Our DFT code repeated the stable states in r²SCAN as single points on VASP's structures and spins, with its own PAW files and its own energies of the elements. It then searched each for a lower electronic state, with the spin free and the atoms held. The structures, the band edges, any change in a larger supercell and any hydrogen-like estimate are taken from the first calculation, so those aren't checked.", "levels_above_valence_band": {"(+1/0)": {"VASP_eV": 0.79, "dft_eV": 0.78, "difference_as_percent_of_the_gap": -0.5}, "(0/−1)": {"VASP_eV": 1.2, "dft_eV": 1.19, "difference_as_percent_of_the_gap": -0.6}, "(−1/−2)": {"VASP_eV": 1.61, "dft_eV": 1.6, "difference_as_percent_of_the_gap": -0.4}}, "formation_energy_from_the_elements_in_mid_gap": {"VASP_eV": 2.39, "dft_eV": 2.39, "difference_as_percent": 0.0}, "search_by_charge": {"+1": "It found no state more than 0.05 eV lower.", "0": "It found no state more than 0.05 eV lower.", "−1": "It found no state more than 0.05 eV lower.", "−2": "It found no state more than 0.05 eV lower."}}, "g0w0": {"method": "Our DFT code ran G₀W₀ from r²SCAN, without spin–orbit coupling, on the host's own cell, with a k-mesh of 3×3×3, and on the defect's closed shells, with the supercell's 48 sites and one k-point. A closed shell's quasiparticle gives the level with the atoms held, and our own code corrects that for the cell's size, taking its charge as a point. VASP's energy of the relaxation that follows is added where an electron leaves, and subtracted where one arrives. A level that takes several electrons at once is the mean of its steps. These levels weren't converged in the cell's size or checked against measurements, and a d or f level can depend strongly on the functional from which G₀W₀ starts.", "host's_gap_eV": 1.77, "levels": {"(+1/0)": {"r²SCAN's_level_as_percent_of_HSE06's_gap": 47, "G₀W₀'s_level_above_its_valence_band_eV": 0.9, "as_percent_of_its_gap": 51, "steps": [{"from_charge": 1, "to_charge": 0, "G₀W₀'s_level_with_the_atoms_held_eV": 0.93, "r²SCAN's_relaxation_energy_eV": 0.16, "change_in_a_larger_supercell_eV": 0.14}]}}}}, "HSE06": {"method": {"name": "HSE06 supercell at one k-point, with the atoms relaxed from where r²SCAN left them after a search in PBEsol, and corrected for its size, with r²SCAN's changes of energy in a larger supercell of 96 atoms at four k-points", "program": "Our DFT code, after the semilocal runs in VASP 6.6.1, with our own scripts for the search, the relaxations and the size correction", "known_error": "As it's run here, against 33 measured levels of 4d and 5d metals on a site (21 in Si or Ge), this method was 0.12 eV off on average, or 10% of the gap (32% at worst), and mostly too high, where guessing mid-gap is 26% off. Any that it didn't find in the gap (6) count as at its edge. That passed our mark. The tests of the method as it's run here weren't blind: the calculation, and our rules for which values count, were refined after results on those cases had been seen, though nothing was fitted to them."}, "values": {"host_band_gap_eV": 1.67, "stable_charges": [1, 0, -1, -2], "transition_levels": [{"charges": "+1/0", "above_valence_band_eV": 0.71, "below_conduction_band_eV": 0.96}, {"charges": "0/-1", "above_valence_band_eV": 1.14, "below_conduction_band_eV": 0.53}, {"charges": "-1/-2", "above_valence_band_eV": 1.59, "below_conduction_band_eV": 0.08}], "capture_of_a_carrier": {"check_of_the_relaxation_energy": {"method": "r²SCAN in VASP, on its own structures, corrected for each cell's size", "in_the_first_supercell_at_one_k_point_eV": 0.16, "in_96_atoms_with_four_k_points_eV": 0.12}, "charge_before": 1, "captures": "electron", "zero_phonon_line_eV": 0.96, "relaxation_energy_eV": 0.18, "mean_phonon_energy_meV": 22, "huang_rhys_factor": 8.2, "classical_barrier_to_nonradiative_capture_eV": 0.84, "emission_peak_if_radiative_eV": 0.78, "emission_width_at_300_K_eV": 0.24}}}, "DD-RSH-CAM": {"method": {"name": "DD-RSH-CAM supercell at one k-point, with the atoms relaxed from where r²SCAN left them after a search in PBEsol, and corrected for its size, with r²SCAN's changes of energy in a larger supercell of 96 atoms at four k-points", "program": "Our DFT code, after the semilocal runs in VASP 6.6.1, with our own scripts for the search, the relaxations and the size correction", "known_error": "As it's run here, against 31 measured levels of 4d and 5d metals on a site (21 in Si or Ge), this method was 0.17 eV off on average, or 13% of the gap (32% at worst), and mostly too high, where guessing mid-gap is 25% off. Any that it didn't find in the gap (6) count as at its edge. That passed our mark. It gave no value for 2 more. The tests of the method as it's run here weren't blind: the calculation, and our rules for which values count, were refined after results on those cases had been seen, though nothing was fitted to them."}, "values": {"host_band_gap_eV": 1.89, "stable_charges": [1, 0, -1, -2], "transition_levels": [{"charges": "+1/0", "above_valence_band_eV": 0.71, "below_conduction_band_eV": 1.18}, {"charges": "0/-1", "above_valence_band_eV": 1.11, "below_conduction_band_eV": 0.78}, {"charges": "-1/-2", "above_valence_band_eV": 1.55, "below_conduction_band_eV": 0.35}], "capture_of_a_carrier": {"charge_before": -1, "captures": "hole", "zero_phonon_line_eV": 1.11, "relaxation_energy_eV": 0.21, "mean_phonon_energy_meV": 24, "huang_rhys_factor": 9.1, "classical_barrier_to_nonradiative_capture_eV": 0.94, "emission_peak_if_radiative_eV": 0.9, "emission_width_at_300_K_eV": 0.26}}}}, "formation_energy_from_the_elements_in_mid_gap": {"about": "The guest comes from its element at 0 K, and any atom that it replaces returns to its own, so no compound limits their chemical potentials. The Fermi level is in the middle of HSE06's gap, and each method has its own lowest charge there. The elements have r²SCAN's structures and magnetic orders in each method, but for weak moments and moves worth under 0.05 eV, and any change that r²SCAN found in a larger supercell is added in each. Unless it's noted otherwise, the r²SCAN and rev-vdW-DF2 values are VASP's, shifted by our DFT code's difference from it on single points in r²SCAN. The HSE06 value comes from the same code and supercells as its levels, with no dispersion forces. The rev-vdW-DF2 value comes from single points in VASP on r²SCAN's structures and spins, at each charge within 0.5 eV of the lowest in r²SCAN. HSE06's and rev-vdW-DF2's formation energies haven't been checked against measurements. The charge in mid-gap is 0 in r²SCAN, 0 in HSE06, +1 in rev-vdW-DF2. HSE06's value rests on elemental Ru, and a hybrid is poorly suited to a metal with partly filled d bands.", "r²SCAN": {"program": "VASP, shifted towards our DFT code", "charge": 0, "energy_eV": 2.39}, "HSE06": {"program": "our DFT code", "charge": 0, "energy_eV": 2.16, "by_charge_with_fermi_level_at_valence_band_top_eV": {"+1": 1.45, "0": 2.16, "−1": 3.3, "−2": 4.9}}, "rev-vdW-DF2": {"program": "VASP, shifted towards our DFT code", "charge": 1, "energy_eV": 2.42}, "agreement": {"on_the_sign": "they agree", "spread_eV": 0.26, "spread_as_percent_of_the_mean_size": 11}}, "explaining_quantities": {"about": "These are for the first supercell, and the charges that came out stable, except those whose energy is only an estimate. Each functional relaxes from the last one's structure, and stops once it's predicted to gain under 8 meV more (16 in r²SCAN, after its first step), so distances may be a few hundredths of an Å off its own minimum, or still the last one's. One k-point can split bonds that should be equal, by as much as 6% for a soft centre in a narrow gap, and so a splitting of that size doesn't show a real distortion. A guest's move off its site may be false too. Orbitals are Kohn–Sham ones at the supercell's one k-point, which misses the band edges, and count from that functional's own valence-band top with no correction for the cell's charge, so they aren't transition levels. The nearest atoms needn't all be bonded.", "host_band_edges_on_r²SCAN's_structure_with_the_mean_potentials_aligned": {"r²SCAN": {"valence_band_top_eV": 0.0, "conduction_band_bottom_eV": 1.28}, "HSE06": {"valence_band_top_eV": -0.18, "conduction_band_bottom_eV": 1.49}}, "host_static_permittivity_in_r²SCAN_principal_values": [12.6, 12.6, 12.6], "r²SCAN": {"moments_and_shares": "within VASP's atomic spheres", "nearest_atoms_of_the_replaced_atom_Å": {"As": [2.46, 2.46, 2.46, 2.46]}, "by_charge": {"+1": {"nearest_atoms_Å": {"As": [2.38, 2.39, 2.39, 2.4]}, "guest_off_its_site_Å": 0.01, "largest_move_of_a_host_atom_Å": 0.08, "the_cell's_moment_μB": 0, "highest_filled_orbital": {"eV": -0.49, "percent_on_the_guest": 43}, "lowest_empty_orbital": {"eV": 0.72, "percent_on_the_guest": 52}}, "0": {"nearest_atoms_Å": {"As": [2.4, 2.4, 2.4, 2.41]}, "guest_off_its_site_Å": 0.11, "largest_move_of_a_host_atom_Å": 0.13, "the_cell's_moment_μB": 1, "moment_on_the_guest_μB": 0.56, "highest_filled_orbital": {"eV": 0.46, "percent_on_the_guest": 49}, "lowest_empty_orbital": {"eV": 1.01, "percent_on_the_guest": 54}}, "-1": {"is_settled": false, "nearest_atoms_Å": {"As": [2.41, 2.41, 2.41, 2.41]}, "guest_off_its_site_Å": 0.01, "largest_move_of_a_host_atom_Å": 0.11, "the_cell's_moment_μB": 2, "moment_on_the_guest_μB": 1.18, "highest_filled_orbital": {"eV": 0.76, "percent_on_the_guest": 52}, "lowest_empty_orbital": {"eV": 1.19, "percent_on_the_guest": 54}}, "-2": {"nearest_atoms_Å": {"As": [2.43, 2.42, 2.43, 2.43]}, "guest_off_its_site_Å": 0.01, "largest_move_of_a_host_atom_Å": 0.06, "the_cell's_moment_μB": 3, "moment_on_the_guest_μB": 1.73, "highest_filled_orbital": {"eV": 0.97, "percent_on_the_guest": 55}, "lowest_empty_orbital": {"eV": 1.84, "percent_on_the_guest": 45}}}}, "HSE06": {"moments_and_shares": "Hirshfeld's and Voronoi's, in our DFT code", "nearest_atoms_of_the_replaced_atom_Å": {"As": [2.46, 2.46, 2.46, 2.46]}, "by_charge": {"+1": {"nearest_atoms_Å": {"As": [2.37, 2.37, 2.38, 2.38]}, "guest_off_its_site_Å": 0.02, "largest_move_of_a_host_atom_Å": 0.09, "the_cell's_moment_μB": 0, "highest_filled_orbital": {"eV": -0.65, "percent_on_the_guest": 12}, "lowest_empty_orbital": {"eV": 1.11, "percent_on_the_guest": 35}}, "0": {"nearest_atoms_Å": {"As": [2.39, 2.39, 2.4, 2.4]}, "guest_off_its_site_Å": 0.11, "largest_move_of_a_host_atom_Å": 0.14, "the_cell's_moment_μB": 1, "moment_on_the_guest_μB": 0.6, "highest_filled_orbital": {"eV": 0.28, "percent_on_the_guest": 29}, "lowest_empty_orbital": {"eV": 1.43, "percent_on_the_guest": 37}}, "-1": {"nearest_atoms_Å": {"As": [2.41, 2.41, 2.42, 2.42]}, "guest_off_its_site_Å": 0.01, "largest_move_of_a_host_atom_Å": 0.11, "the_cell's_moment_μB": 2, "moment_on_the_guest_μB": 1.28, "highest_filled_orbital": {"eV": 0.57, "percent_on_the_guest": 32}, "lowest_empty_orbital": {"eV": 1.63, "percent_on_the_guest": 36}}, "-2": {"nearest_atoms_Å": {"As": [2.43, 2.43, 2.43, 2.43]}, "guest_off_its_site_Å": 0.0, "largest_move_of_a_host_atom_Å": 0.06, "the_cell's_moment_μB": 3, "moment_on_the_guest_μB": 1.9, "highest_filled_orbital": {"eV": 0.82, "percent_on_the_guest": 34}, "lowest_empty_orbital": {"eV": 2.32, "percent_on_the_guest": 14}}}}, "DD-RSH-CAM": {"moments_and_shares": "Hirshfeld's and Voronoi's, in our DFT code", "nearest_atoms_of_the_replaced_atom_Å": {"As": [2.46, 2.46, 2.46, 2.46]}, "by_charge": {"+1": {"nearest_atoms_Å": {"As": [2.36, 2.36, 2.36, 2.37]}, "guest_off_its_site_Å": 0.02, "largest_move_of_a_host_atom_Å": 0.11, "the_cell's_moment_μB": 0, "highest_filled_orbital": {"eV": -0.67, "percent_on_the_guest": 6}, "lowest_empty_orbital": {"eV": 1.23, "percent_on_the_guest": 34}}, "0": {"nearest_atoms_Å": {"As": [2.38, 2.38, 2.4, 2.39]}, "guest_off_its_site_Å": 0.12, "largest_move_of_a_host_atom_Å": 0.15, "the_cell's_moment_μB": 1, "moment_on_the_guest_μB": 0.69, "highest_filled_orbital": {"eV": 0.2, "percent_on_the_guest": 25}, "lowest_empty_orbital": {"eV": 1.51, "percent_on_the_guest": 36}}, "-1": {"nearest_atoms_Å": {"As": [2.42, 2.42, 2.42, 2.42]}, "guest_off_its_site_Å": 0.01, "largest_move_of_a_host_atom_Å": 0.12, "the_cell's_moment_μB": 2, "moment_on_the_guest_μB": 1.44, "highest_filled_orbital": {"eV": 0.47, "percent_on_the_guest": 27}, "lowest_empty_orbital": {"eV": 1.67, "percent_on_the_guest": 35}}, "-2": {"nearest_atoms_Å": {"As": [2.44, 2.45, 2.45, 2.44]}, "guest_off_its_site_Å": 0.0, "largest_move_of_a_host_atom_Å": 0.07, "the_cell's_moment_μB": 3, "moment_on_the_guest_μB": 2.07, "highest_filled_orbital": {"eV": 0.71, "percent_on_the_guest": 30}, "lowest_empty_orbital": {"eV": 2.42, "percent_on_the_guest": 5}}}}}, "structure": {"host": {"relaxed_in": "r²SCAN", "relaxed_by": "our DFT code", "cell": {"a": 5.671}, "sites": [["Ga", "3c", 0, 0.5, 0.5], ["Al", "1a", 0, 0, 0], ["As", "4e", 0.2498, 0.2498, 0.2498]], "starting_structure": "an ordered model of a disordered alloy, made by putting other elements into a structure from the Materials Project or the Crystallography Open Database and relaxing it with the learned potential PET-OMat"}, "defect_in_r²SCAN": {"supercell_vectors_Å": [[-5.671, -5.671, 5.671], [-5.671, 5.671, 5.671], [-5.671, 0.0, -11.342]], "the_16_nearest_atoms_from_the_guest_by_charge_Å": {"+1": [["As", 1.39, 1.37, 1.37], ["As", -1.38, 1.37, -1.38], ["As", 1.39, -1.37, -1.38], ["As", -1.39, -1.38, 1.38], ["Al", 0.04, -2.83, 2.82], ["Al", -0.03, -2.83, -2.83], ["Ga", -2.83, -2.84, -0.04], ["Al", -0.02, 2.84, 2.83], ["Al", 0.03, 2.83, -2.84], ["Ga", 2.84, -2.84, 0.03], ["Ga", -2.84, 2.84, 0.03], ["Ga", 2.85, -0.04, 2.83], ["Ga", -2.84, -0.04, -2.85], ["Ga", -2.84, 0.02, 2.85], ["Ga", 2.85, 2.84, -0.04], ["Ga", 2.85, 0.03, -2.86]], "0": [["As", 1.35, 1.45, 1.35], ["As", -1.35, 1.46, -1.34], ["As", 1.47, -1.23, -1.45], ["As", -1.47, -1.24, 1.45], ["Al", 0.0, -2.69, -2.82], ["Al", 0.01, -2.69, 2.82], ["Ga", -2.84, -2.71, 0.01], ["Ga", 2.85, -2.71, -0.01], ["Ga", -2.82, 0.1, -2.81], ["Ga", 2.83, 0.1, 2.81], ["Al", -0.01, 2.92, 2.81], ["Al", 0.02, 2.92, -2.81], ["Ga", -2.82, 2.92, 0.01], ["Ga", 2.83, 2.91, -0.02], ["Ga", -2.89, 0.12, 2.89], ["Ga", 2.89, 0.12, -2.89]], "-1, not settled": [["As", 1.43, -1.32, -1.43], ["As", 1.42, 1.32, 1.43], ["As", -1.42, 1.32, -1.43], ["As", -1.43, -1.32, 1.43], ["Ga", -2.82, 2.78, -0.02], ["Ga", 2.82, 2.78, 0.01], ["Ga", 2.82, -2.78, -0.03], ["Ga", -2.82, -2.78, 0.02], ["Al", -0.01, -2.79, 2.82], ["Al", 0.01, -2.78, -2.82], ["Al", 0.01, 2.79, 2.81], ["Al", -0.01, 2.79, -2.82], ["Ga", 2.87, 0.01, 2.87], ["Ga", -2.87, 0.01, -2.88], ["Ga", -2.88, -0.02, 2.87], ["Ga", 2.89, -0.02, -2.87]], "-2": [["As", 1.39, 1.41, 1.4], ["As", -1.39, 1.41, -1.4], ["As", 1.4, -1.4, -1.4], ["As", -1.39, -1.4, 1.41], ["Ga", -2.82, 0.05, -2.82], ["Ga", 2.82, 0.05, 2.82], ["Ga", -2.83, -0.04, 2.81], ["Ga", -2.82, 2.83, -0.04], ["Ga", 2.83, -0.04, -2.82], ["Ga", 2.82, 2.83, 0.04], ["Al", 0.03, 2.84, 2.82], ["Al", -0.02, 2.84, -2.82], ["Ga", -2.83, -2.83, 0.06], ["Al", 0.04, -2.83, -2.83], ["Ga", 2.83, -2.83, -0.06], ["Al", -0.03, -2.83, 2.83]]}}}, "notes": {"on all the methods": ["Charges from +3 to −3 were calculated, in a supercell of 48 atoms whose images lie 9.8 Å apart. There, at one mean-value k-point, away from Γ, VASP relaxed 46 defect structures with PBEsol, and then, with r²SCAN, the best at each charge that the defect held. A relaxation stops, often at its first step in the second functional, once it is predicted to gain under 4 meV more in the first or 8 meV in the second (16 after its first step), and that gain is counted. One that runs out of steps may have up to 50 meV left. The size correction (after Kumagai and Oba) uses a static permittivity of 12.6. Of the structures in PBEsol, 16 began from random distortions, at charges of +1, 0, −1 and −2. Where PBEsol left other forms near the best there, the lowest few were relaxed in r²SCAN too. That stage found no clearly lower state that is counted.", "Only the nearest neighbours are listed, so longer bonds may be left out.", "Every value leaves out spin–orbit coupling, which in r²SCAN narrows the host's gap by 0.10 eV (8%).", "The host was relaxed with its symmetry kept. On a coarser k-mesh that both codes took, VASP's gap with the supercell's PAW files differs from our DFT code's in HSE06 by −0.017 eV (−1.0%), and in DD-RSH-CAM by −0.084 eV (−4.5%). The conduction-band bottom is set by our DFT code's gap, so depths below it from VASP's cells would change by as much against VASP's own.", "DD-RSH-CAM's share of exact exchange comes from the electronic permittivity in r²SCAN, and wasn't made self-consistent. Fitted to the screening in the random-phase approximation on r²SCAN's bands, its inverse range is 1.20 Å⁻¹.", "The search can still miss a lower structure. In 91 settled defects of a random sample, twelve further random starting structures at each charge that they held lowered the least energy at some Fermi level by over 0.1 eV in 11, in r²SCAN's first supercell. The median of those falls was 0.4 eV (17% of the gap), and the largest 1.9 eV. Counting unstable charges too, 27 of 424 states fell by over 0.1 eV. This record's values include no such further random structures.", "To scale any error here, 0.1 eV is 6% of this crystal's gap in HSE06. The tests and other runs of ours that the methods' notes cite mostly used earlier builds of the programs."], "on r²SCAN": ["Aligned by the mean electrostatic potential, HSE06's valence-band top lies 0.18 eV below r²SCAN's, and its conduction-band bottom 0.21 eV above r²SCAN's, whose gap is 1.28 eV with the supercell's settings. Unless it is said below, a deep level stays put while those edges move, so its depth changes by that edge's shift.", "With r²SCAN, VASP also relaxed the states that are stable or nearly so in a larger supercell, of 96 atoms whose images lie 13.9 Å apart, and corrected them likewise. That changed their energies by −0.34 eV at +1, −0.20 eV at 0, −0.16 eV at −1 and −0.13 eV at −2. In that cell they and the perfect crystal were last relaxed with four k-points in place of one, which by itself changed their energies by up to 0.08 eV. The results include those changes, while the structures and the relaxation that follows a capture are the first cell's. Any other charge takes the change of the nearest one that was repeated. Counting from the valence-band top, the first cell alone gave (+1/0) at 0.65 eV; (0/−1) at 1.16 eV; (−1/−2) at 1.57 eV. A still larger cell might move (+1/0) and the formation energy by up to as much again, either way.", "At a charge of −1, with two unpaired electrons and 78% of the atoms' spin on one Ru, it has 4 As at 2.41 Å, where Ga had 4 As at 2.46 Å. At a charge of −2, with three unpaired electrons and 79% of the atoms' spin on one Ru, it has 4 As at 2.43 Å, where Ga had 4 As at 2.46 Å. At a charge of 0, with one unpaired electron and 71% of the atoms' spin on one Ru, it has 4 As at 2.40 Å, where Ga had 4 As at 2.46 Å. At a charge of +1, it has 4 As at 2.39 Å, where Ga had 4 As at 2.46 Å.", "These energies put the crystal 3 meV per atom above its competing phases of other formulas, which is within the functional's error, so it is taken as level with them, which narrows the chemical potentials' range or fixes them.", "At a charge of +1 the defect can capture an electron from the conduction-band bottom, which frees 0.88 eV. The atoms then move, by 2.5 amu^½ Å in mass-weighted distance, and give 0.16 eV to phonons, so the emission peaks at 0.72 eV. Of that relaxation, 0.03 eV is the correction for the cell's size, mostly for the ions' polarisation beyond it. The motion and its forces are only those within the cell. By the forces that set off that motion, the phonons' mean energy is 23 meV, and so the Huang–Rhys factor is 7.2. That makes the band 0.14 eV wide at half its height in the cold, and 0.22 eV at 300 K. The two states' parabolas cross 0.79 eV up, which is the classical barrier to capture without light. Any error in HSE06's gap passes into these energies. Stiff modes rule the phonons' mean energy, so the Huang–Rhys factor is a lower bound. This isn't the light of a transition within Ru's own d or f shells, which wasn't calculated. In our tests of an earlier version of this method in GaN, emission peaks were 0.15 to 0.9 eV too low, or 4 to 26% of its gap.", "Where Ru has a partly filled d or f shell, its levels are less sure, since r²SCAN misplaces such a shell. The spin isn't settled, since in the first supercell, with no unpaired electrons the charge of −1 lies only about 0.12 eV higher than with two. That near the conduction-band bottom, and at so high a charge, (−1/−2) may not lie in the gap at all, given the error of the correction for the cell's size.", "With the Fermi level at the valence-band top, the formation energy is 3.26 eV at a charge of +3. By these runs that charge is never stable, and in a larger cell the defect may not keep it.", "At a charge of −3, where it isn't stable, the last carriers may be the band's own, which only so small a cell holds near the defect. The level (−1/−2) lies inside r²SCAN's own conduction band, and would leave the gap if it moved with that edge to HSE06's.", "The chemical potentials rest on energies at 0 K in r²SCAN, by our DFT code, of the elements, the host and any competing phases, each relaxed within its symmetry and searched for lower magnetic states in small cells. Those phases were picked from lists of known and predicted crystals by earlier calculations and learned potentials' estimates, so one may have been missed. Unmeasured cells that seem to be only the host with a little of the guest weren't counted."], "on HSE06": ["Our DFT code then relaxed the perfect cell and nine of the defect's structures in HSE06, on the same lattice. The perfect cell's atoms hardly moved. The valence-band top and the gap of 1.67 eV are HSE06's by our DFT code for the crystal's own cell, whose atoms were relaxed likewise, but on a k-mesh and with its symmetry kept. That hardly changed the gap.", "At each structure's end our DFT code searched for a lower electronic state, with the net spin free. The atoms were held in that search, so it can miss a state that is lower only once they have moved. For the states that count it found none more than 0.03 eV lower.", "With r²SCAN, VASP also relaxed the states that are stable or nearly so in a larger supercell, of 96 atoms whose images lie 13.9 Å apart, and corrected them likewise. That changed their energies by −0.34 eV at +1, −0.20 eV at 0, −0.16 eV at −1 and −0.13 eV at −2. In that cell they and the perfect crystal were last relaxed with four k-points in place of one, which by itself changed their energies by up to 0.08 eV. HSE06 wasn't run in that cell, and its energies at those charges are given the same changes. A still larger cell might move a level by up to as much again, either way. Any other charge takes the change of the nearest one that was repeated.", "As the Fermi level rises through the gap, the defect's charge goes from +1 to 0, then −1, then −2. (+1/0) lies 0.71 eV above the valence-band top and 0.96 eV below the conduction-band bottom. (0/−1) lies 1.14 eV above the valence-band top and 0.53 eV below the conduction-band bottom. (−1/−2) lies 1.59 eV above the valence-band top and 0.08 eV below the conduction-band bottom.", "Counting from the valence-band top, the study from r²SCAN's energies, in the same gap, has (+1/0) at 0.79 eV; (0/−1) at 1.20 eV; (−1/−2) at 1.61 eV.", "At a charge of −1, with two unpaired electrons and 64% of the atoms' spin on one Ru, it has 4 As at 2.41 Å, where Ga had 4 As at 2.46 Å. At a charge of 0, with one unpaired electron and 60% of the atoms' spin on one Ru, it has 4 As at 2.39 Å, where Ga had 4 As at 2.46 Å. At a charge of −2, with three unpaired electrons and 63% of the atoms' spin on one Ru, it has 4 As at 2.43 Å, where Ga had 4 As at 2.46 Å. At a charge of +1, it has 4 As at 2.37 Å, where Ga had 4 As at 2.46 Å.", "The defect's own relaxation in HSE06 gained 0.01 eV at +3, 0.01 eV at +2, 0.01 eV at +1, 0.00 eV at 0, 0.00 eV at −1, 0.01 eV at −2 and 0.01 eV at −3.", "At a charge of +1 the defect can capture an electron from the conduction-band bottom, which frees 0.96 eV. The atoms then move, by 2.6 amu^½ Å in mass-weighted distance, and give 0.18 eV to phonons, so the emission peaks at 0.78 eV. Of that relaxation, 0.03 eV is the correction for the cell's size, mostly for the ions' polarisation beyond it. The motion and its forces are only those within the cell. By the forces that set off that motion, the phonons' mean energy is 22 meV, and so the Huang–Rhys factor is 8.2. That makes the band 0.15 eV wide at half its height in the cold, and 0.24 eV at 300 K. The two states' parabolas cross 0.84 eV up, which is the classical barrier to capture without light. Any error in HSE06's gap passes into these energies. Stiff modes rule the phonons' mean energy, so the Huang–Rhys factor is a lower bound. This isn't the light of a transition within Ru's own d or f shells, which wasn't calculated. This hybrid's light, as it's calculated here, wasn't checked against measurement.", "Where Ru has a partly filled d or f shell, its levels are less sure, since its starting structures and spins come from semilocal functionals, and a hybrid too can misplace such a shell. That near the conduction-band bottom, and at so high a charge, (−1/−2) may not lie in the gap at all, given the error of the correction for the cell's size."], "on DD-RSH-CAM": ["Our DFT code then relaxed the perfect cell and nine of the defect's structures in DD-RSH-CAM, on the same lattice. The perfect cell's atoms moved by up to 0.01 Å, which gained 0.01 eV, and the defect's structures were given the same moves beforehand. The valence-band top and the gap of 1.89 eV are DD-RSH-CAM's by our DFT code for the crystal's own cell, whose atoms were relaxed likewise, but on a k-mesh and with its symmetry kept. That widened the gap by 0.01 eV. DD-RSH-CAM's share of exact exchange falls from 100% at short range to 9% at long range, which is the inverse of the crystal's electronic permittivity, and is half way between at 0.4 Å.", "At each structure's end our DFT code searched for a lower electronic state, with the net spin free. The atoms were held in that search, so it can miss a state that is lower only once they have moved. For the states that count it found none more than 0.03 eV lower.", "With r²SCAN, VASP also relaxed the states that are stable or nearly so in a larger supercell, of 96 atoms whose images lie 13.9 Å apart, and corrected them likewise. That changed their energies by −0.34 eV at +1, −0.20 eV at 0, −0.16 eV at −1 and −0.13 eV at −2. In that cell they and the perfect crystal were last relaxed with four k-points in place of one, which by itself changed their energies by up to 0.08 eV. DD-RSH-CAM wasn't run in that cell, and its energies at those charges are given the same changes. A still larger cell might move a level by up to as much again, either way. Any other charge takes the change of the nearest one that was repeated.", "As the Fermi level rises through the gap, the defect's charge goes from +1 to 0, then −1, then −2. (+1/0) lies 0.71 eV above the valence-band top and 1.18 eV below the conduction-band bottom. (0/−1) lies 1.11 eV above the valence-band top and 0.78 eV below the conduction-band bottom. (−1/−2) lies 1.55 eV above the valence-band top and 0.35 eV below the conduction-band bottom.", "Counting from the valence-band top, the study from r²SCAN's energies, in HSE06's gap of 1.7 eV, has (+1/0) at 0.79 eV; (0/−1) at 1.20 eV; (−1/−2) at 1.61 eV. That puts (+1/0) 0.88 eV, (0/−1) 0.47 eV and (−1/−2) 0.06 eV below HSE06's conduction-band bottom.", "At a charge of −1, with two unpaired electrons and 72% of the atoms' spin on one Ru, it has 4 As at 2.42 Å, where Ga had 4 As at 2.46 Å. At a charge of 0, with one unpaired electron and 69% of the atoms' spin on one Ru, it has 4 As at 2.39 Å, where Ga had 4 As at 2.46 Å. At a charge of −2, with three unpaired electrons and 69% of the atoms' spin on one Ru, it has 4 As at 2.44 Å, where Ga had 4 As at 2.46 Å. At a charge of +1, it has 4 As at 2.36 Å, where Ga had 4 As at 2.46 Å.", "The defect's own relaxation in DD-RSH-CAM gained 0.02 eV at +3, 0.02 eV at +2, 0.02 eV at +1, 0.01 eV at 0, 0.01 eV at −1, 0.01 eV at −2 and 0.01 eV at −3.", "At a charge of −1 the defect can capture a hole from the valence-band top, which frees 1.11 eV. The atoms then move, by 3.0 amu^½ Å in mass-weighted distance, and give 0.21 eV to phonons, so the emission peaks at 0.90 eV. Of that relaxation, 0.03 eV is the correction for the cell's size, mostly for the ions' polarisation beyond it. The motion and its forces are only those within the cell. By the forces that set off that motion, the phonons' mean energy is 24 meV, and so the Huang–Rhys factor is 9.1. That makes the band 0.17 eV wide at half its height in the cold, and 0.26 eV at 300 K. The two states' parabolas cross 0.94 eV up, which is the classical barrier to capture without light. Any error in DD-RSH-CAM's gap passes into these energies. Stiff modes rule the phonons' mean energy, so the Huang–Rhys factor is a lower bound. This isn't the light of a transition within Ru's own d or f shells, which wasn't calculated. This hybrid's light, as it's calculated here, wasn't checked against measurement.", "Where Ru has a partly filled d or f shell, its levels are less sure, since its starting structures and spins come from semilocal functionals, and a hybrid too can misplace such a shell."]}, "run_times": ["HSE06 single point, with a search for lower states, in our DFT code, 2 runs (48 atoms): 184 to 1,137 s each on 8 vCPUs (AMD EPYC, Intel Xeon).", "HSE06 relaxation, with a search for lower states, in our DFT code, 10 runs (48 atoms): 74 to 1,481 s each on 8 vCPUs (AMD EPYC, Intel Xeon).", "HSE06 band edges of the host in our DFT code, 2 runs (8 atoms): 12 s each on 16 vCPUs (AMD EPYC).", "HSE06 relaxation of the host's own cell in our DFT code (8 atoms): 14 s on 8 vCPUs (AMD EPYC).", "DD-RSH-CAM single point, with a search for lower states, in our DFT code, 2 runs (48 atoms): 190 to 549 s each on 8 vCPUs (AMD EPYC).", "DD-RSH-CAM relaxation, with a search for lower states, in our DFT code, 10 runs (48 atoms): 203 to 1,360 s each on 8 vCPUs (AMD EPYC, Intel Xeon).", "DD-RSH-CAM band edges of the host in our DFT code, 2 runs (8 atoms): 10 to 16 s each on 16 vCPUs (AMD EPYC, Intel Xeon).", "DD-RSH-CAM relaxation of the host's own cell in our DFT code (8 atoms): 29 s on 8 vCPUs (Intel Xeon).", "HSE06 single point of a reference in our DFT code, 2 runs (2 to 4 atoms): 24 to 35 s each on 8 vCPUs (AMD EPYC).", "r²SCAN single point, with a search for lower states, in our DFT code, 5 runs (48 atoms): 39 to 198 s each on 8 vCPUs (AMD EPYC, Intel Xeon).", "r²SCAN single point of a reference in our DFT code, 2 runs (2 to 4 atoms): 4 to 6 s each on 8 vCPUs (AMD EPYC).", "G₀W₀ of the host in our DFT code (8 atoms): 11 s on 16 vCPUs (AMD EPYC).", "G₀W₀ of a doped supercell in our DFT code (48 atoms): 44 s on 16 vCPUs (AMD EPYC)."]}